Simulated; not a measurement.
{"formula": "RuIr3Cu2B3", "space_group": "Amm2", "property": "Mössbauer parameters", "of": {"nucleus": "99Ru"}, "method": {"name": "r²SCAN", "program": "dft", "known_error": "In our tests its isomer shifts missed 11 measured ones by 0.06 mm/s on average, of a range of 1.9."}, "notes": ["The parameters are for atoms at rest. Velocities are for the γ ray of 89.4 keV. The coupling is eQVzz, for the excited level's tabulated quadrupole moment Q of +231 mb (Stone, IAEA, INDC(NDS)-0833, 2021).", "The hyperfine field rests on the calculated magnetic order, leaves out its orbital and dipolar parts, which can be as large, and isn't given as a value. In our tests on two oxides, with parallel spins, it was 0.9 and 2.9 times the measured one.", "The isomer shift is against Ru metal, from the density at the nucleus by a straight line that is fitted to the measured shifts of 11 sites. Four of those are complex ions, which we calculated in salts of our own choice. We haven't compared this nucleus's calculated couplings with measured ones.", "Spin–orbit coupling is left out, which can move the gradients at and beside Ir. In our tests it moved some heavy elements' by next to nothing, and Bi's in Bi₂Se₃ by over half.", "The gradients are those of the magnetic state, whose order, uneven filling of the orbitals or slight distortion can give a site a gradient or an asymmetry that the structure's symmetry forbids."], "caution": "The crystal's structure or ground state is in some doubt; see the notes after the results.", "structure": {"cell": {"a": 2.811, "b": 2.823, "c": 25.291}, "sites": [["Ru", "2a", 0, 0, 0], ["Ir", "2a", 0, 0, 0.3997], ["Ir", "2b", 0.5, 0, 0.0999], ["Ir", "2b", 0.5, 0, 0.7001], ["Cu", "2a", 0, 0, 0.2715], ["Cu", "2b", 0.5, 0, 0.8276], ["B", "2a", 0, 0, 0.164], ["B", "2b", 0.5, 0, 0.5371], ["B", "2b", 0.5, 0, 0.9335]], "relaxed_in": "r²SCAN", "starting_structure": "a calculated one, made by putting other elements into a structure from the Materials Project or the Crystallography Open Database and relaxing it with the learned potential PET-OMat"}, "values": {"sites": {"Ru": {"isomer_shift_mm_per_s": -0.3, "quadrupole_coupling_mm_per_s": -0.22, "Vzz_1e21_V_per_m2": -2.9, "asymmetry": 0.72, "Vzz_axis": "along a", "contact_hyperfine_field_T": null}}}, "ground_state": {"method": "r²SCAN", "program": "dft", "energy_above_hull_meV_per_atom": 19, "magnetic_order": "ferromagnetic", "kind_of_order_is_decided_in_this_method": false}, "notes_on_the_results": {"notes": ["At Ru the calculation gives a contact hyperfine field of −2.6 T, counted as positive along the crystal's net spin moment.", "By Löwdin's projections, Ru's d orbitals hold 7.19 electrons, and dxy + dx²−y² − (dxz + dyz)/2 − dz² is +0.09, with z along the axis of Vzz. These counts move charge from anions to cations, so they compare only between sites with like neighbours, and to about 0.03 electron. A positive imbalance makes Vzz more positive, but uneven p orbitals, which aren't counted, often outweigh it.", "The remaining notes are on the crystal's structure and ground state.", "The magnetic order is undecided, since the lowest states are too close to rank with confidence. DFT often gives a metal weak moments that the real one lacks, so this one's may not be real.", "The moments vanish in a run with spin–orbit coupling, so the magnetic order that is given may exist only without it."]}, "run_times": {"this_property": ["r²SCAN single point with electric field gradients, 2 runs (9 atoms, spin-polarised): 98 s (1,872 k-points) and 3.8 min (4,048 k-points) on 16 vCPUs (AMD EPYC).", "r²SCAN single point (9 atoms, 864 k-points, spin-polarised): 52 s on 16 vCPUs (AMD EPYC).", "Together these used 1.7 vCPU-hours."]}}